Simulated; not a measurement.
{"formula": "KBi2CuS4", "space_group": "Cmc2_1", "property": "point defect", "of": {"defect": "Tb on Bi's site", "site": ["Bi", "4a", 0, 0.3493, 0.2098]}, "method": {"name": "HSE06 supercell at one k-point, with the atoms held where r²SCAN left them after a search in PBEsol, and corrected for its size, with the 4f electrons of Tb held in the core, as many as Tb³⁺ has", "program": "VASP 6.6.1, with our DFT code for the band gap and the permittivities, and pydefect 0.10.1 for the correction", "known_error": "This sort of defect wasn't checked systematically, but donors' levels deeper than 0.1 eV were 0.3 eV from measured ones on average, and anion vacancies' 0.5 eV; any level at which the 4f shell of Tb gains or loses an electron is missing, and so is any charge that needs one; it binds localised holes less deeply than our study in r²SCAN, by up to 2 eV in the widest gaps."}, "notes": ["The 4f electrons of Tb are held in the core, so any band edge, level or trapping that they would bring is left out.", "An electron that might trap itself beside it wasn't sought. Only the nearest neighbours are listed, so longer bonds may be left out.", "The remaining notes are on the crystal's structure and ground state.", "The ground state's two gaps alone don't show whether spin–orbit coupling has inverted the bands.", "r²SCAN puts Cu's and Ag's filled d levels too high, so such a compound's gap is typically 0.6 to 1.1 eV too narrow, and can close.", "With spin–orbit coupling a gap in r²SCAN is usually too narrow, unless the bands are inverted, so it needn't be nearer the real one than the gap without."], "caution": "Some of these results are doubtful; see the notes after them.", "structure": {"cell": {"a": 4.022, "b": 13.821, "c": 14.33}, "sites": [["K", "4a", 0, 0.1112, 0], ["Bi", "4a", 0, 0.3493, 0.2098], ["Bi", "4a", 0, 0.3817, 0.827], ["Cu", "4a", 0, 0.1486, 0.5262], ["S", "4a", 0, 0.0158, 0.78], ["S", "4a", 0, 0.2546, 0.373], ["S", "4a", 0, 0.2671, 0.6431], ["S", "4a", 0, 0.4289, 0.0065]], "relaxed_in": "r²SCAN", "starting_structure": "a measured one from the Crystallography Open Database"}, "values": {"host_band_gap_eV": 1.5, "stable_charges": null, "transition_levels": [{"charges": "+1/0", "above_valence_band_eV": null, "below_conduction_band_eV": null}]}, "ground_state": {"method": "r²SCAN", "program": "our DFT code", "energy_above_hull_meV_per_atom": 1, "magnetic_order": "none"}, "notes_on_the_results": {"notes": ["Charges from +2 to −2 were calculated, in a supercell of 80 atoms whose images lie 12.2 Å apart. There, at one mean-value k-point, away from Γ, VASP relaxed 18 defect structures with PBEsol, and then, with r²SCAN, the best at each charge that the defect held. A relaxation stops, often at its first step in the second functional, once it is predicted to gain under 4 meV more in the first or 8 meV in the second, and that gain is counted. One that runs out of steps may have up to 50 meV left. The size correction (after Kumagai and Oba) uses a static permittivity of 30 to over 200 by axis. Of two sites it is on the one that is lowest at a charge of 0, by 0.03 eV in PBEsol. Its other charges were started only there, and on another site its levels may differ.", "VASP then ran HSE06 on two of the defect's structures and on the perfect cell, with the atoms held. Those are the states that were stable in r²SCAN or might become so, and the hybrid hasn't tested any other charge. The valence-band top is the perfect cell's highest level, moved by r²SCAN's step from its k-point to the true top, and the gap of 1.5 eV is HSE06's by our DFT code. These values leave out spin–orbit coupling, which narrows the ground state's gap by 0.58 eV.", "A carrier is widely spread in the hybrid. In so small a cell its exchange with itself and the size correction then make its level too deep, so that isn't settled.", "As the Fermi level rises through the gap, the defect's charge seems to go from +1 to 0. (+1/0) isn't settled, and came out 0.07 eV above the valence-band top and 1.43 eV below the conduction-band bottom. No negative state was found to be stable in the gap.", "Counting from the valence-band top, the study from r²SCAN's energies, in the same gap, has (+1/0) at 0.09 eV. That study's energy at a charge of +1 isn't plain r²SCAN's, whose self-interaction tends to spread a carrier. The trapped hole's energy is taken from its orbital, as calculated in the same structure without that carrier.", "At a charge of 0, it has 6 S at 2.77 to 2.82 Å and 2 Cu at 3.21 Å, where Bi had 6 S at 2.68 to 3.11 Å and 2 Cu at 3.31 Å. At a charge of +1, with one unpaired electron and 47% of the atoms' spin on two Cu, it has 6 S at 2.77 to 2.84 Å and 2 Cu at 3.22 Å, where Bi had 6 S at 2.68 to 3.11 Å and 2 Cu at 3.31 Å.", "At a charge of +1 a carrier has a wide orbital, which in so small a cell gains up to 0.07 eV too much by exchange with itself, so it may be bound that much less."]}, "run_times": {"this_property": ["Our DFT code, r²SCAN single point (16 atoms, 24 k-points): 19 s on 4 vCPUs (AMD EPYC).", "Our DFT code, HSE06 single point (16 atoms, 40 k-points): 87 s on 32 vCPUs (AMD EPYC).", "Our DFT code, r²SCAN single point with band energies (16 atoms, 54 k-points, bands at 4 k-points): 24 s on 4 vCPUs (AMD EPYC).", "Our DFT code, r²SCAN DFPT Γ-point phonons, permittivity and Born charges with their ground state (16 atoms, 80 k-points, 363-point k-mesh for the density and further k-points of its own for the field's response): 12 s on one H100 GPU.", "Our DFT code, r²SCAN DFPT Γ-point phonons with their ground state (16 atoms, 240 k-points): 2.5 min on 16 vCPUs (AMD EPYC).", "pydefect, finite-size charge corrections, 22 runs: 2 to 8 s each on 4 vCPUs (Intel Xeon), summing to 71 s.", "Its runs, timed or not, include those on the perfect crystal, and the semilocal search for the defect's structures."]}}